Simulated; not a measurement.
{"formula": "AgN3O4", "space_group": "Pbca", "property": "refractive index and optical absorption", "method": {"name": "r²SCAN by independent particles, moved to HSE06's gap, without excitons, local fields, phonons or spin–orbit coupling", "program": "dft", "known_error": "In our tests on 54 crystals with direct gaps over 1.2 eV, it missed the refractive index measured below the gap by 3% on average, while Abbe numbers were about a quarter too high, and absorption near the edge was often only half the measured."}, "notes": ["Local fields, which are strong in a molecule or a molecular ion, would lower the index most along its bonds, and can halve the birefringence.", "The onsets share the error of HSE06's gap. In our tests on 80 compounds of Cu or Ag, HSE06 missed the measured gap by 0.35 eV on average, and was usually too narrow.", "The remaining notes are on the crystal's structure and ground state.", "r²SCAN puts Cu's and Ag's filled d levels too high, so such a compound's gap is typically 0.8 to 1.5 eV too narrow, and can close."], "values": {"refractive_index_at_long_wavelengths": 1.86, "electronic_permittivity": 3.45, "refractive_index_at_589_nm": 1.92, "refractive_index_at_589_nm_by_polarisation": {"along a": 1.61, "along b": 2.01, "along c": 2.1}, "birefringence_at_long_wavelengths": 0.425, "birefringence_at_589_nm": 0.486, "abbe_number": 18, "onset_of_direct_absorption_at_1_per_μm_eV": 3.56, "onset_above_band_gap_eV": 0.1, "onset_of_direct_absorption_at_10_per_μm_eV": 3.85, "direct_absorption_at_589_nm_per_μm": 0, "efficiency_of_an_ideal_solar_cell_0.5_μm_thick_by_direct_absorption_percent": 1.0}, "structure": {"cell": {"a": 5.796, "b": 9.844, "c": 13.798}, "sites": [["Ag", "8c", 0.0516, 0.1045, 0.1378], ["N", "8c", 0.0923, 0.6801, 0.8684], ["N", "8c", 0.0826, 0.578, 0.8028], ["N", "8c", 0.1605, 0.6443, 0.9605], ["O", "8c", 0.0772, 0.6176, 0.717], ["O", "8c", 0.068, 0.0435, 0.3243], ["O", "8c", 0.1269, 0.7339, 0.0205], ["O", "8c", 0.2365, 0.0376, 0.9793]], "relaxed_in": "r²SCAN", "starting_structure": "a measured one from the Crystallography Open Database"}, "ground_state": {"method": "r²SCAN", "program": "dft", "energy_above_hull_meV_per_atom": 257, "magnetic_order": "none"}, "notes_on_the_results": {"notes": ["Every transition is moved up by 1.35 eV, which makes the least direct gap 3.47 eV, as in HSE06. That is also its band gap.", "The transition across r²SCAN's least direct gap, at Γ, is forbidden or nearly so: its Kane energy 2|p|²/m is under 0.01 eV. The first transition at that point whose mean Kane energy is 1 eV or more lies 1.59 eV higher.", "The polarisations' onsets lie close together: their spread, from where one reaches 1 per μm to where all do, is 0.04 eV.", "Up to 10 eV, the mean ε₂, smoothed by 0.1 eV, has peaks of 1.0 at 3.9 eV, 3.3 at 4.6 eV, 3.9 at 5.6 eV and 2.1 at 7.8 eV."]}, "run_times": {"this_property": ["HSE06 single point with band energies (64 atoms, 18 k-points, bands at 6 k-points): 63 s on 32 vCPUs (AMD EPYC).", "r²SCAN single point with independent-particle optics (64 atoms, 30 k-points, 407 bands, k·p interpolation between the k-points): 84 s on 16 vCPUs (AMD EPYC).", "r²SCAN single point with independent-particle optics (64 atoms, 30 k-points, 1 k-point for the optics, 87 empty bands): 48 s on 16 vCPUs (AMD EPYC).", "Together these used 69 vCPU-minutes."]}}